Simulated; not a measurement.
{"formula": "TiRhPt", "space_group": "P6_3/mmc", "property": "relaxed structure and formation energy", "method": {"name": "r²SCAN", "program": "our DFT code", "known_error": "On alloys and other crystals with few anions or none in our tests, it missed measured formation enthalpies by 0.05 eV per atom and volumes by 1.5% on average. Its competing phases and elements may have used any of our builds. Put on one zero, their energies agreed within 0.13 meV per atom in nine of ten, but about one magnetic run in fifty ended in another state."}, "notes": ["A learned potential took the relaxation's first steps, and DFT finished it. No distortion of lower symmetry was looked for, except any that an order of spins or orbitals brings, so the crystal may be unstable against one.", "The values with spin–orbit coupling rest on a further run, with no atom moved. All the others leave it out. In our tests on six compounds, our DFT code and VASP differed by 0.01 eV per atom on average in the coupling's effect on the formation energy.", "The hull is built from a list of measured and predicted phases of these elements, in the same method. Most of those were relaxed by a learned potential and then loosely by DFT, which in a few left the potential's cell as it was.", "In our tests the cohesive energies of 22 transition metals missed by 0.4 eV per atom on average, and a compound carries its elements' errors in proportion.", "The states at the Fermi level are averaged over about 0.1 eV.", "The formation energy is relative to ω-Ti (lower in r²SCAN than its usual form), fcc Rh and fcc Pt.", "Our list of phases has no other structure of this formula, so none was compared."], "structure": {"cell": {"a": 4.337, "c": 5.427}, "sites": [["Ti", "2c", "1/3", "2/3", 0.25], ["Rh", "2d", "1/3", "2/3", 0.75], ["Pt", "2a", 0, 0, 0]], "relaxed_in": "r²SCAN", "before_relaxation": {"source": "a calculated one from the Alexandria database", "space_group": "P6_3/mmc", "cell": {"a": 4.371, "c": 5.464}, "sites": [["Ti", "2c", "1/3", "2/3", 0.25], ["Rh", "2d", "1/3", "2/3", 0.75], ["Pt", "2a", 0, 0, 0]]}}, "values": {"formation_energy_eV_per_atom": -0.862, "energy_above_hull_meV_per_atom": 45, "cohesive_energy_eV_per_atom": 6.13, "band_gap_eV": 0.0, "states_at_fermi_level_per_eV_per_atom": 0.62, "unenhanced_sommerfeld_coefficient_mJ_per_K2_per_mol_of_atoms": 1.46, "density_g_per_cm3": 12.99, "volume_Å3_per_atom": 14.73, "magnetic_order": "none", "formation_energy_with_spin_orbit_eV_per_atom": -0.852, "band_gap_with_spin_orbit_eV": 0.0, "states_at_fermi_level_with_spin_orbit_per_eV_per_atom": 0.63, "dimensions_of_bonding": 3, "is_polar": false, "nearest_neighbours_Å": {"Ti–Rh": 2.5, "Pt–Pt": 2.71}, "neighbours": {"Ti": "5 Rh (3 at 2.50 and 2 at 2.71 Å) and 6 Pt at 2.85 Å", "Rh": "5 Ti (3 at 2.50 and 2 at 2.71 Å) and 6 Pt at 2.85 Å", "Pt": "2 Pt at 2.71 Å, 6 Rh at 2.85 Å and 6 Ti at 2.85 Å"}, "shortest_distances_of_other_pairs_Å": {"Ti–Ti": 3.69, "Rh–Rh": 3.69}, "lowest_mixture_of_other_formulas": [{"formula": "Ti3Pt5", "space_group": "Ibam", "share_of_atoms": 0.333, "formation_energy_eV_per_atom": -1.021, "structure_is_from": "the Materials Project"}, {"formula": "Ti3Rh5", "space_group": "Pbam", "share_of_atoms": 0.333, "formation_energy_eV_per_atom": -0.838, "structure_is_from": "the Materials Project"}, {"formula": "Ti2Rh3Pt3", "space_group": "Pmmm", "share_of_atoms": 0.333, "formation_energy_eV_per_atom": -0.861, "structure_is_from": "Alexandria"}], "energy_above_that_mixture_meV_per_atom": 45}, "notes_on_the_results": {"notes": ["No lower state came from starting with parallel or opposed spins."]}, "run_times": {"relaxation_and_ground_state": ["The learned potential PET-MAD, first guess at the structure, which DFT may not use (6 atoms): 15 s on 4 vCPUs (Intel Xeon).", "Our DFT code, r²SCAN single point, 11 runs: from 6 s (6 atoms, 448 k-points, light settings) to 39 s (12 atoms, 224 k-points, spin-polarised, light settings) on 4 vCPUs (AMD EPYC), summing to 2.7 min.", "Our DFT code, r²SCAN single point (12 atoms, 256 k-points, spin-polarised, light settings): 13 s on 16 vCPUs (AMD EPYC).", "Our DFT code, r²SCAN relaxation (6 atoms, 567 k-points, 5 steps): 11 s on 4 vCPUs (AMD EPYC).", "Our DFT code, r²SCAN single point with band energies (6 atoms, 648 k-points, bands at 201 k-points): 13 s on 4 vCPUs (AMD EPYC).", "Our DFT code, r²SCAN single point with density of states (6 atoms, 294 k-points, 2,352-point k-mesh for the density of states): 9 s on 4 vCPUs (AMD EPYC).", "Our DFT code, r²SCAN+SOC single point with density of states (6 atoms, 294 k-points, 2,352-point k-mesh for the density of states): 14 s on 16 vCPUs (AMD EPYC).", "Together these used 21 vCPU-minutes."]}}